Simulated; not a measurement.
{"formula": "CuScZrSe4", "space_group": "Imma", "property": "electronic permittivity and Born charges", "method": {"name": "HSE06 perturbation theory, with the ions held, on the structure from r²SCAN", "program": "dft", "known_error": "In our tests of HSE06 on 19 crystals without moments, the electronic permittivity was typically 2% from the measured one, and at worst 35% too low."}, "notes": ["HSE06, or a U, can also open a gap in a crystal that is really a metal, and an insulator's response then doesn't apply to it.", "The structure's stability wasn't tested in HSE06.", "The remaining notes are on the crystal's structure and ground state.", "r²SCAN puts Cu's and Ag's filled d levels too high, so such a compound's gap is typically 0.6 to 1.1 eV too narrow, and can close."], "caution": "Some of these results are doubtful; see the notes after them.", "structure": {"cell": {"a": 7.717, "b": 7.732, "c": 10.929}, "sites": [["Cu", "4e", 0, 0.25, 0.6205], ["Sc", "4a", 0, 0, 0], ["Zr", "4c", 0.25, 0.25, 0.25], ["Se", "8h", 0, 0.0046, 0.2488], ["Se", "8i", 0.2437, 0.25, 0.0044]], "relaxed_in": "r²SCAN", "starting_structure": "a calculated one from the Alexandria database"}, "values": {"electronic_permittivity": null, "refractive_index": null, "principal_refractive_indices": null, "birefringence": null, "reflectance_below_the_gap": null, "electronic_polarisability_Å3_per_formula_unit": null, "electronic_permittivity_tensor": null, "born_charges_e": null}, "ground_state": {"method": "r²SCAN", "program": "dft", "energy_above_hull_meV_per_atom": 0, "magnetic_order": "none"}, "notes_on_the_results": {"notes": ["The numbers that follow are only as calculated, and are too unsure to count as results. The response to a field didn't converge with the k-points of our usual mesh, and no finer one was run. The DFT code puts the error of ε∞ at 0.72.", "Electronic permittivity ε∞, with the ions held: 9.76 along a, 9.35 along b and 9.63 along c, with a mean of 9.58. Well below the gap and above the vibrations, the mean gives a refractive index of 3.095, and the birefringence is 0.067.", "Born charges in e, as means over directions: Cu +1.14, Sc +3.49 (principal values +2.17, +2.96 and +5.34), Zr +5.71 (principal values +4.18, +5.23 and +7.71), Se1 −2.69 (principal values −3.42, −2.60 and −2.04), Se2 −2.48 (principal values −3.15, −2.20 and −2.08).", "The crystal has no gap in r²SCAN, and a separate run found one of 0.42 eV in HSE06.", "Where the gap without exact exchange is narrow or closed, as it is here, HSE06's electronic permittivity can be far off."]}, "run_times": {"this_property": ["HSE06 single point (14 atoms, 3×3×3 k-mesh): 19 s on 16 vCPUs (AMD EPYC).", "HSE06 DFPT permittivity and Born charges with their ground state (14 atoms, 3×3×3 k-mesh, 6×6×6 k-mesh for the field's response in a reduced basis, 2×2×2 k-mesh for the exact exchange in that response): 53 min on 32 vCPUs (Intel Xeon).", "Together these used 29 vCPU-hours."]}}